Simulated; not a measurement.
{"formula": "LiNpN2", "space_group": "I4_1/amd", "property": "relaxed structure and formation energy", "method": {"name": "r²SCAN", "program": "dft", "known_error": "On compounds of Pa to Cm in our tests, with or without rVV10, it missed over 50 measured formation enthalpies by 0.07 to 0.08 eV per atom and 147 volumes by 2.2% on average."}, "notes": ["A learned potential took the relaxation's first steps, and DFT finished it. No distortion of lower symmetry was looked for, except any that an order of spins or orbitals brings, so the crystal may be unstable against one.", "The values with spin–orbit coupling rest on a further run, with no atom moved and the spins started along c. All the others leave it out. With Pa to Cm we haven't tested the coupling's effect on the formation energy against measurement, and it can differ much between functionals and between programs.", "The hull is built from a list of measured and predicted phases of these elements, in the same method. Most of those were relaxed by a learned potential and then loosely by DFT, which in a few left the potential's cell as it was.", "In our tests the cohesive energies of Th to Cm missed by up to 1 eV per atom.", "The states at the Fermi level are averaged over about 0.1 eV.", "The formation energy is relative to bcc Li, α-Np and N₂ molecules.", "Our list of phases has no other structure of this formula, so none was compared.", "A partly filled 5f shell has several states in r²SCAN, and a calculation can end in one that is up to 0.1 eV per atom above the lowest, with another gap and another ranking of the magnetic orders. In our tests, r²SCAN's volumes for metals with moments on uranium, plutonium or americium ran from 6% too small to 15% too large.", "The moments on neptunium are the spins alone, without the orbital moment, which opposes the spin and is usually as large or larger. The real moments on neptunium, and their order, may be quite different, and in many such metals they vanish.", "Neptunium has no stable isotope, so this crystal is radioactive.", "DFT can miss strong correlation in the 5f bands of neptunium, so the real states at the Fermi level may be quite different.", "r²SCAN can give a metal moments that are too large, or that the real one lacks, and can choose the wrong order."], "structure": {"origin_choice": 2, "cell": {"a": 4.373, "c": 10.879}, "sites": [["Li", "4a", 0, 0.75, 0.125], ["Np", "4b", 0, 0.25, 0.375], ["N", "8e", 0, 0.25, 0.1673]], "relaxed_in": "r²SCAN", "before_relaxation": {"source": "a calculated one, made by putting other elements into a structure from the Materials Project or the Crystallography Open Database and relaxing it with the learned potential PET-OMat", "space_group": "I4_1/amd", "origin_choice": 2, "cell": {"a": 4.318, "c": 11.101}, "sites": [["Li", "4a", 0, 0.75, 0.125], ["Np", "4b", 0, 0.25, 0.375], ["N", "8e", 0, 0.25, 0.1668]]}}, "values": {"formation_energy_eV_per_atom": -1.27, "energy_above_hull_meV_per_atom": 3, "cohesive_energy_eV_per_atom": 5.15, "band_gap_eV": 0.0, "states_at_fermi_level_per_eV_per_atom": 0.36, "unenhanced_sommerfeld_coefficient_mJ_per_K2_per_mol_of_atoms": 0.84, "density_g_per_cm3": 8.68, "volume_Å3_per_atom": 13.0, "magnetic_order": "ferromagnetic", "kind_of_order_is_decided_in_this_method": true, "net_moment_μB_per_formula_unit": 2.0, "formation_energy_with_spin_orbit_eV_per_atom": -1.314, "band_gap_with_spin_orbit_eV": 0.0, "states_at_fermi_level_with_spin_orbit_per_eV_per_atom": 0.37, "dimensions_of_bonding": 3, "is_polar": false, "nearest_neighbours_Å": {"Li–N": 2.23, "Np–N": 2.23}, "neighbours": {"Li": "4 N at 2.23 Å [LiN₄, with angles of 92 and 156°]", "Np": "6 N (4 at 2.23 and 2 at 2.26 Å), 8 Li (4 at 3.09 and 4 at 3.49 Å) and 4 Np at 3.49 Å [NpN₆ octahedron, angles 78 to 102°]", "N": "3 Np (2 at 2.23 and 1 at 2.26 Å) and 2 Li at 2.23 Å"}, "shortest_distances_of_other_pairs_Å": {"Li–Li": 3.49}, "lowest_mixture_of_other_formulas": [{"formula": "Li3NpN3", "space_group": "Pm-3m", "share_of_atoms": 0.583, "formation_energy_eV_per_atom": -1.077, "structure_is_by_analogy": true}, {"formula": "Np2N3", "space_group": "Ia-3", "share_of_atoms": 0.417, "formation_energy_eV_per_atom": -1.549, "structure_is_from": "the Materials Project"}], "energy_above_that_mixture_meV_per_atom": 3}, "notes_on_the_results": {"notes": ["Through its 4 N, Li shares edges with 4 Np, and corners with 4 Li (Li–N–Li 156°) and 4 Np. Through its 6 N, Np shares edges with 4 Li and 4 Np, and corners with 4 Li and 4 Np (Np–N–Np 156°).", "The relaxed crystal is itself among the listed phases, one built by analogy with a form of LiUN₂."]}, "run_times": {"relaxation_and_ground_state": ["r²SCAN single point, 7 runs (8 atoms): from 21 s (512 k-points, light settings) to 4.0 min (512 k-points, spin-polarised, light settings) on 4 vCPUs (Intel Xeon), summing to 9.3 min.", "r²SCAN single point, 12 runs (spin-polarised): from 20 s (16 atoms, 288 k-points, light settings) to 10 min (32 atoms, 128 k-points, light settings) on 16 vCPUs (Intel Xeon), summing to 31 min.", "r²SCAN relaxation, 2 runs (spin-polarised): 55 s (8 atoms, 400 k-points, 9 steps) and 1.7 min (16 atoms, 240 k-points, 6 steps) on 16 vCPUs (Intel Xeon).", "r²SCAN single point with band energies (8 atoms, 864 k-points, bands at 184 k-points, spin-polarised): 25 s on 16 vCPUs (Intel Xeon).", "r²SCAN single point with band energies (8 atoms, 864 k-points, bands at 3 k-points, spin-polarised): 59 s on 4 vCPUs (Intel Xeon).", "r²SCAN single point with density of states (8 atoms, 243 k-points, 1,944-point k-mesh for the density of states, spin-polarised): 10 s on 16 vCPUs (Intel Xeon).", "r²SCAN+SOC single point with density of states (8 atoms, 243 k-points, 1,944-point k-mesh for the density of states): 65 s on 16 vCPUs (Intel Xeon).", "Together these used 10 vCPU-hours."]}}